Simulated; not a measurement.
{"title": "HF adding across the Ti–O back bond of (*O)₃TiF, with H₂O as the proton's relay, on α-cristobalite SiO₂(101) with 4.9 single silanols per nm²", "sort": "addition across a back bond", "process": "chemical etching, by neutral molecules or atoms in a vacuum, with no ions, light or solvent", "equation": "(*O)₃TiF + HF(g) + H₂O(g) → (*O)₂TiF₂···*OH + H₂O(g)", "notation": "A star marks an atom that is bound to the rest of the solid, a dot a dangling bond, and (g) one molecule or atom in the gas.", "surface": "α-cristobalite SiO₂(101) with 4.9 single silanols per nm². Ti took the place of the reacting Si atom. On the reacting Ti atom, F took the place of OH.", "molecules": ["HF, hydrogen fluoride", "H₂O, water"], "series": [{"series": "A molecule breaks one of a surface atom's bonds (the etchant: HF; the surface: α-cristobalite SiO₂(101) with 4.9 single silanols per nm²; the site: 1; the bond: to *O (a back bond); the atom's end groups: F; the atom's bonds to the solid: 3; the reacting element: Ti)", "what_changes": "the proton's relay", "here": "H₂O"}, {"series": "A molecule breaks one of a surface atom's bonds (the etchant: HF; the proton's relay: H₂O; the surface: α-cristobalite SiO₂(101) with 4.9 single silanols per nm²; the site: 1; the bond: to *O (a back bond); the atom's end groups: F; the atom's bonds to the solid: 3)", "what_changes": "the reacting element", "here": "Ti"}, {"series": "A molecule breaks one of a surface atom's bonds (the etchant: HF; the proton's relay: H₂O; the surface: α-cristobalite SiO₂(101) with 4.9 single silanols per nm²; the site: 1; the atom's end groups at first: F; the reacting element: Ti; the kind of bond: one to the solid; the earlier steps' gas: HF)", "what_changes": "the number of earlier steps on that atom", "here": "0, (*O)₃TiF, bond to *O (a back bond)"}], "method": {"slab": "The slab was cut from the bulk crystal, with two sheets of tetrahedra. Its lowest layers are held at the bulk's places, and their cut bonds are capped with H. Its top was annealed with the learned potential PET-MAD-S 1.6, and r²SCAN+rVV10 then chose among several forms. For this record DFT relaxed all but the 40 held atoms of the slab's 111 (TiSi₃₁H₁₅O₆₃F), in a periodic cell of 12.86 by 12.86 Å at 99° (1.63 nm²) that is 25 Å high. The cell's sides and the held atoms' places were set beforehand, with our DFT code, another plane-wave PAW code.", "dft": "Plane-wave PAW DFT in VASP 6.6.1, with a cutoff of 500 eV, the Γ point alone, Gaussian smearing of 0.01 eV and a dipole correction. Each gas is one molecule in a box, at the same cutoff. The PAW datasets are VASP's F_GW_new, H_GW, O_GW_new, Si and Ti_sv_GW, whose projectors are applied in real space on slabs. Structures were converged on r²SCAN+rVV10's own forces, to 0.03 eV/Å unless a doubt says otherwise, by our optimiser, in which a learned potential only chooses the next point. Each energy is then a single point from a fresh start, with its total moment held at a whole number. Where a closed shell on a slab had orbitals that polarise easily, or a narrow gap, a start with opposed moments was tried too, and a triplet if that won, if the gap was narrow or, in r²SCAN+rVV10, if one atom had filled and empty levels close together. A molecule with a small gap was tried at other total moments. Other methods began from r²SCAN+rVV10's moments, and on a slab kept an open shell's total. The lowest state is given, and that search can miss a lower one. The values in HSE06-D3(BJ), rev-vdW-DF2 and RPBE are such single points on r²SCAN+rVV10's structures, and not those methods' own minima or saddles. RPBE has no dispersion term, so can put a state that dispersion binds, as it does a large adsorbed molecule, far too high. Short launches in RPBE start each run, seed its spins, and print the charges of r²SCAN+rVV10's orbitals, which they then hold still. Their energies and forces, of which VASP can warn, aren't used. HSE06's exact exchange is on VASP's coarser grid (PRECFOCK = Fast), which by an estimate puts about 1% of such cases off by 0.02 to 0.05 eV, or over 10% of a small value.", "search": "Paths were searched with the potential PET-MAD (PET-MAD-S 1.6, learned from r²SCAN without spin), with D3(BJ) added. From 3 choices of reacting atoms it relaxed 222 poses with the bonds half made, tried to climb from 27 of them to saddles, and drove the bonds from 16 other starts, and found 41 paths, repeats included. 9 of the lowest paths were then tried in DFT. The record gives one that runs downhill from the gas if there is one, and otherwise the lowest, preferring those without side reactions. Each saddle has a negative curvature in DFT, and was followed down on both sides. A lower path, or another reaction altogether, may exist. Any barrier between the gas and the path's start wasn't searched for in DFT. Beside those counts, a second search from 40 new starts, with another learned potential, offered DFT two further paths. The path that is given came from it. The lowest product was also sought by a second search, from new starts. Adsorbed forms were then sought again, by 236 relaxations on PET-MAD, this time also keeping those in which a proton passes to a base. DFT relaxed none of the new forms.", "clusters": "A value “on a cluster” is the slab's in HSE06-D3(BJ), plus the named method's less HSE06-D3(BJ)'s on H8F2O4SiTi, which is cut from each structure around the reacting atoms, with H on its 5 cut bonds. A gas is its own cluster. Those runs are PySCF's, all-electron and scalar-relativistic (X2C), with density fitting and no counterpoise correction. The functionals are in x2c-TZVPPall with added diffuse functions, and the VV10 and rVV10 terms are evaluated on densities that were converged without them. CCSD(T) is on restricted Hartree–Fock orbitals in x2c-TZVPPall, with a frozen core, and without the empty natural orbitals that MP2 and HSE06 hardly fill. MP2 adds those orbitals and the step to x2c-QZVPPall with diffuse functions, without extrapolating. Whatever the cluster leaves out, such as most of a molecule's binding by dispersion, stays the hybrid's. As a test of the cut, the change from r²SCAN+rVV10 to HSE06-D3(BJ) in the barrier differs by 0.01 eV between cluster and slab, or 4% of that value. In six steps of deposition, ωB97M-V's values on a cluster lay a mean 0.07 eV (6%) from its values on the whole slab in our DFT code, mostly binding more, and 0.19 eV (25%) for one adsorption.", "zero_point_terms": "They are harmonic, from the vibrations of 11 atoms at and around the reacting bonds, with all the others held. DFT's are from central differences of 0.03 Å, which soften the turning of an X–H, so that a free H₂'s or HF's reads up to about 200i cm⁻¹. "}, "known_errors": ["Where 17 saddles from the same search were set against experiments, mostly for small molecules on silicon and metals, r²SCAN+rVV10's energy from the gas was off by 0.38 eV on average (70% of their mean size), and too low in 16. Against seven measured activation energies of eliminations from silanes, halodisilanes and germanes in the gas, r²SCAN+rVV10 with zero-point terms was off by 0.18 eV on average (8%), and missed our mark on the changes between like reactions (0.28 eV off, or about 100% of their mean size). On those molecules ωB97M-V (7%) and CCSD(T) (5%) met our marks. The highest step of one atom's removal didn't predict the measured activation energies of eight whole etches of Si and SiO₂, and missed our mark. Three of those, all by halogens or their atoms, had a stage for which no path to a stable product was found, and the other five were off by 0.8 eV on average (about 80%). These checks, and any counts of repeated searches, are from calculations in our DFT code, another code. The quickest 26 of 28 steps that were searched afresh in both codes had the same sort of outcome, though in one a search found only a part of the path. Their r²SCAN+rVV10 barriers and other energies differed by a mean 0.018 eV (under 2%), and by at most 0.05 eV but for two reaction energies (0.13 and 0.28 eV), whose searches probably found different products. The other 2 weren't compared.", "In a random 44 steps with a whole barrier, a harder search from another seed moved that by a mean 0.04 eV (3%), and lowered no highest saddle by over 0.05 eV, but in two it found only a barrier 0.3 or 0.5 eV (5 or 48%) higher. Of eight with a partial or stray path, it lowered one by 1.05 eV (75% of those barriers' mean). Of 11 with no barrier, it gave a saddle in one. ", "Energies are electronic ones, extrapolated to no smearing, with no zero-point, thermal or entropy terms and no spin–orbit coupling. They hold for this slab and coverage, and the slab's size wasn't varied for this case.", "A lower adsorbed form may still lie nearby. "], "reacting_bonds": {"mechanism_searched": "The reacting Ti atom gains F, and its O gains H. The proton goes by way of H₂O, which takes it and gives up one of its own. The learned potential found no product in which those two stay apart, so they may keep a dative bond (···).", "site_and_mechanism": "by a relay", "bonds_to_form": ["Ti81–F112", "O114–H113", "O85–H115"], "bonds_to_break": ["F112–H113", "O114–H115"], "bonds_free_to_break_or_stay": ["Ti81–O85"]}, "outcome": "One saddle was found on the path. The step's largest rise is from the adsorbed complex to the products apart.", "values": [{"quantity": "barrier", "definition": "The energy of the saddle less that of the adsorbed complex. The path itself starts 0.13 eV above the latter, and no barrier between those two was calculated.", "eV": {"r²SCAN+rVV10": 0.2, "CCSD(T) on a cluster": 0.28, "HSE06-D3(BJ)": 0.25, "rev-vdW-DF2": 0.19, "RPBE": 0.26, "ωB97M-V on a cluster": 0.26}, "agreement": "The slab's 3 methods with dispersion span 0.06 eV, or 30% of r²SCAN+rVV10's value.", "zero_point_term_to_add_eV": {"r²SCAN+rVV10": -0.01}}, {"quantity": "saddle's energy from the gas", "definition": "The energy of the saddle less that of the reactants apart. It's negative where the saddle lies below the gas's level.", "eV": {"r²SCAN+rVV10": -1.43, "CCSD(T) on a cluster": -1.11, "HSE06-D3(BJ)": -1.17, "rev-vdW-DF2": -1.24, "RPBE": -0.45, "ωB97M-V on a cluster": -1.18}, "agreement": "The slab's 3 methods with dispersion agree on the sign, and span 0.26 eV, or 18% of r²SCAN+rVV10's value. RPBE, without dispersion, has the same sign as r²SCAN+rVV10.", "zero_point_term_to_add_eV": {"r²SCAN+rVV10": 0.17}}, {"quantity": "reverse barrier", "definition": "The energy of the saddle less that of the path's end.", "eV": {"r²SCAN+rVV10": 0.15, "CCSD(T) on a cluster": 0.17, "HSE06-D3(BJ)": 0.15, "rev-vdW-DF2": 0.1, "RPBE": 0.11, "ωB97M-V on a cluster": 0.18}, "agreement": "The slab's 3 methods with dispersion span 0.05 eV, or 33% of r²SCAN+rVV10's value.", "zero_point_term_to_add_eV": {"r²SCAN+rVV10": -0.04}}, {"quantity": "largest rise", "definition": "Each method's own largest rise from one state to a later one, between the reactants and the products, among the states that it calculated. In r²SCAN+rVV10 it's from the adsorbed complex to the products apart. In r²SCAN+rVV10 its surface after the step lies 0.27 eV above the lowest product found, so a better way to the gas may need up to that much less.", "eV": {"r²SCAN+rVV10": 0.89, "CCSD(T) on a cluster": 0.84, "HSE06-D3(BJ)": 0.87, "rev-vdW-DF2": 0.89, "RPBE": 0.55, "ωB97M-V on a cluster": 0.82}, "agreement": "The slab's 3 methods with dispersion span 0.02 eV, or 2% of r²SCAN+rVV10's value.", "zero_point_term_to_add_eV": {"r²SCAN+rVV10": -0.06}}, {"quantity": "adsorption energy", "definition": "The energy of the adsorbed complex less that of the reactants apart. It's negative where the gas binds, before it reacts. Only places near the reacting sites were searched.", "eV": {"r²SCAN+rVV10": -1.62, "CCSD(T) on a cluster": -1.38, "HSE06-D3(BJ)": -1.42, "rev-vdW-DF2": -1.43, "RPBE": -0.7, "ωB97M-V on a cluster": -1.43}, "agreement": "The slab's 3 methods with dispersion agree on the sign, and span 0.20 eV, or 12% of r²SCAN+rVV10's value. RPBE, without dispersion, has the same sign as r²SCAN+rVV10.", "zero_point_term_to_add_eV": {"r²SCAN+rVV10": 0.18}}, {"quantity": "reaction energy", "definition": "The energy of the products apart less that of the reactants apart. It's negative where the step releases energy. The surface after was relaxed from this path's end, and may not be in its lowest form.", "eV": {"r²SCAN+rVV10": -0.73, "CCSD(T) on a cluster": -0.54, "HSE06-D3(BJ)": -0.54, "rev-vdW-DF2": -0.55, "RPBE": -0.15, "ωB97M-V on a cluster": -0.61}, "agreement": "The slab's 3 methods with dispersion agree on the sign, and span 0.19 eV, or 26% of r²SCAN+rVV10's value. RPBE, without dispersion, has the same sign as r²SCAN+rVV10.", "zero_point_term_to_add_eV": {"r²SCAN+rVV10": 0.11}}, {"quantity": "reaction energy to the lowest product found", "definition": "The same equation's energy, to the lowest product of a separate search over sites and conformers, which a learned potential proposed and DFT relaxed. No path to that product was calculated. This case's series take this value. Its route or site: by a relay. In it O57 is bonded to H115, Si53 and Ti81; Ti81 is bonded to F111, O78, O85, F112 and O57; F112 is bonded to Ti81; H115 is bonded to O57.", "eV": {"r²SCAN+rVV10": -1.0, "HSE06-D3(BJ)": -0.81, "rev-vdW-DF2": -0.86, "RPBE": -0.5}, "agreement": "The slab's 3 methods with dispersion agree on the sign, and span 0.19 eV, or 19% of r²SCAN+rVV10's value. RPBE, without dispersion, has the same sign as r²SCAN+rVV10."}, {"quantity": "reaction energy before anything leaves", "definition": "The energy of the path's end less that of the reactants apart.", "eV": {"r²SCAN+rVV10": -1.58, "CCSD(T) on a cluster": -1.28, "HSE06-D3(BJ)": -1.32, "rev-vdW-DF2": -1.35, "RPBE": -0.56, "ωB97M-V on a cluster": -1.36}, "agreement": "The slab's 3 methods with dispersion agree on the sign, and span 0.26 eV, or 16% of r²SCAN+rVV10's value. RPBE, without dispersion, has the same sign as r²SCAN+rVV10.", "zero_point_term_to_add_eV": {"r²SCAN+rVV10": 0.2}}, {"quantity": "desorption energy of what leaves", "definition": "The energy of the products apart less that of the path's end. It includes the surface's relaxation afterwards, and no barrier to it was searched for. In r²SCAN+rVV10 its surface after the step lies 0.27 eV above the lowest product found, so a better way to the gas may need up to that much less.", "eV": {"r²SCAN+rVV10": 0.85, "CCSD(T) on a cluster": 0.74, "HSE06-D3(BJ)": 0.77, "rev-vdW-DF2": 0.8, "RPBE": 0.41, "ωB97M-V on a cluster": 0.75}, "agreement": "The slab's 3 methods with dispersion agree on the sign, and span 0.08 eV, or 9% of r²SCAN+rVV10's value. RPBE, without dispersion, has the same sign as r²SCAN+rVV10.", "zero_point_term_to_add_eV": {"r²SCAN+rVV10": -0.09}}], "rate_constants": {"about": "log₁₀ of rates in s⁻¹ over one saddle at one site, by harmonic transition-state theory. Each takes its method's energies, and r²SCAN+rVV10's quantum vibrations of the atoms that the zero-point terms cover, with those under 50 cm⁻¹ raised to that. The spread is that of the methods with dispersion. It isn't the whole error, since tunnelling, other paths, anharmonic motion and the other atoms' entropy are left out. None is given where a barrier is too low for the theory, or from a molecule that the method binds by under 3kT. They haven't been checked against measurements, and aren't rates of growth or etching.", "tables": [{"of": "From the adsorbed complex over the saddle. The molecule can desorb instead, so this doesn't rank gases by how readily they react. The products lie above this saddle, so the whole step can be far slower.", "rates": [{"celsius": 25, "log10_per_second": {"r²SCAN+rVV10": 9.2, "CCSD(T) on a cluster": 7.9, "HSE06-D3(BJ)": 8.3, "rev-vdW-DF2": 9.3, "RPBE": 8.2, "ωB97M-V on a cluster": 8.2}, "spread_in_decades": 1.4}, {"celsius": 250, "log10_per_second": {"r²SCAN+rVV10": 10.6, "CCSD(T) on a cluster": 9.8, "HSE06-D3(BJ)": 10.1, "rev-vdW-DF2": 10.7, "RPBE": 10.0, "ωB97M-V on a cluster": 10.0}, "spread_in_decades": 0.9}, {"celsius": 600, "log10_per_second": {"r²SCAN+rVV10": 11.3, "CCSD(T) on a cluster": 10.9, "HSE06-D3(BJ)": 11.0, "rev-vdW-DF2": 11.4, "RPBE": 11.0, "ωB97M-V on a cluster": 11.0}, "spread_in_decades": 0.5}]}, {"of": "Backwards from the path's end over the saddle. The molecule can desorb instead, so this doesn't rank gases by how readily they react.", "rates": [{"celsius": 25, "log10_per_second": {"r²SCAN+rVV10": 10.3, "CCSD(T) on a cluster": 10.0, "HSE06-D3(BJ)": 10.4, "rev-vdW-DF2": 11.2, "RPBE": 11.1, "ωB97M-V on a cluster": 9.9}, "spread_in_decades": 1.3}, {"celsius": 250, "log10_per_second": {"r²SCAN+rVV10": 11.1, "CCSD(T) on a cluster": 11.0, "HSE06-D3(BJ)": 11.2, "rev-vdW-DF2": 11.6, "RPBE": 11.6, "ωB97M-V on a cluster": 10.9}, "spread_in_decades": 0.7}, {"celsius": 600, "log10_per_second": {"r²SCAN+rVV10": 11.6, "CCSD(T) on a cluster": 11.4, "HSE06-D3(BJ)": 11.6, "rev-vdW-DF2": 11.9, "RPBE": 11.8, "ωB97M-V on a cluster": 11.4}, "spread_in_decades": 0.5}]}]}, "states": {"about": "All of these are r²SCAN+rVV10's, unless a key names another method. An atom's number is its place in the cell, and a bonded neighbour is any atom within about 1.3 times the sum of the covalent radii, which at a saddle can be a mere contact. Energies count from the surface before the step, with any arriving gas far away. An imaginary wavenumber is from DFT's curvature along a direction that the optimiser's model gave, so its size is roughly a lower limit. Stiff vibrations are the harmonic ones above 1300 cm⁻¹, of the atoms around the reacting bonds alone. A slab's gap and edges are those of the whole thin slab at its k-points, surface states and underside included, so they aren't the material's own. Where a molecule has no bound empty level, its LUMO is a state of its box. The dipole is the whole cell's, and is positive where its positive end is on top. Bader's charges are from VASP's smooth valence density, in basins that critic2 found, and in tests lay up to 0.23 e from those of our DFT code (about 6% of Si's, and 10% of H's). ", "in_order": [{"state": "the surface before the step", "is": "a minimum", "lengths_Å": {"Ti81–O85": 1.79}, "bonded_neighbours_Å": {"Ti81": "F111 1.76, O85 1.79, O57 1.80, O78 1.80", "O85": "Si61 1.62, Ti81 1.79"}, "bader_charges_e": {"Ti81": 2.33, "O85": -1.37}, "gap_eV": {"r²SCAN+rVV10": 4.97, "HSE06-D3(BJ)": 6.39}, "band_edges_from_the_vacuum_eV": {"r²SCAN+rVV10": {"highest_filled": -8.26, "lowest_empty": -3.3}, "HSE06-D3(BJ)": {"highest_filled": -9.16, "lowest_empty": -2.77}}, "dipole_e_Å": -0.08, "angles_deg": {"Ti81–O85–Si61": 143}}, {"state": "the first arriving gas", "is": "a molecule of HF", "lengths_Å": {"F112–H113": 0.92}, "stiff_vibrations_per_cm": [4055], "bonded_neighbours_Å": {"F112": "H113 0.92", "H113": "F112 0.92"}, "bader_charges_e": {"F112": -0.77, "H113": 0.77}, "homo_lumo_gap_eV": {"r²SCAN+rVV10": 9.72, "HSE06-D3(BJ)": 10.73}}, {"state": "the second arriving gas", "is": "a molecule of H₂O", "lengths_Å": {"O114–H115": 0.96}, "stiff_vibrations_per_cm": [1629, 3778, 3882], "bonded_neighbours_Å": {"O114": "H115 0.96, H116 0.96", "H115": "O114 0.96"}, "bader_charges_e": {"O114": -1.25, "H115": 0.62}, "homo_lumo_gap_eV": {"r²SCAN+rVV10": 7.19, "HSE06-D3(BJ)": 7.95}}, {"state": "the adsorbed complex", "is": "a minimum off the path, the lowest that was found with the gas whole, which may lie at another site", "energy_eV": -1.62, "lengths_Å": {"O114–H113": 1.26, "F112–H113": 1.09, "O114–H115": 0.98, "F112–Ti81": 2.09, "H116–O99": 1.87}, "stiff_vibrations_per_cm": [1461, 1537, 1717, 3451, 3530], "bonded_neighbours_Å": {"Ti81": "O85 1.82, O78 1.82, O57 1.83, F111 1.83, F112 2.09", "O99": "H103 0.97, Si75 1.64", "F112": "H113 1.09, Ti81 2.09", "H113": "F112 1.09", "O114": "H115 0.98, H116 0.98", "H115": "O114 0.98", "H116": "O114 0.98"}, "bader_charges_e": {"Ti81": 2.39, "O99": -1.48, "F112": -0.78, "H113": 0.73, "O114": -1.3, "H115": 0.67, "H116": 0.7, "sum over the atoms from the gas": 0.03}, "gap_eV": {"r²SCAN+rVV10": 4.65, "HSE06-D3(BJ)": 6.08}, "dipole_e_Å": -0.05}, {"state": "the path's start", "is": "a minimum", "energy_eV": -1.49, "lengths_Å": {"Ti81–F112": 2.12, "O114–H113": 1.3, "O85–H115": 2.68, "F112–H113": 1.07, "O114–H115": 0.97, "Ti81–O85": 1.83}}, {"state": "the saddle", "is": "a saddle", "energy_eV": -1.43, "lengths_Å": {"Ti81–F112": 1.98, "O114–H113": 1.07, "O85–H115": 1.64, "F112–H113": 1.34, "O114–H115": 1.01, "Ti81–O85": 1.91}, "angles_deg": {"H113–F112–Ti81": 120, "O85–Ti81–F112": 84, "F112–H113–O114": 154, "H115–O114–H113": 94, "O114–H115–O85": 151, "Ti81–O85–H115": 114}, "stiff_vibrations_per_cm": [1322, 1458, 1715, 2219, 3011, 3207], "bonded_neighbours_Å": {"Ti81": "O78 1.79, O57 1.83, O85 1.91, F111 1.85, F112 1.98", "O85": "Si61 1.62, Ti81 1.91", "F112": "Ti81 1.98", "H113": "O114 1.07", "O114": "H116 1.00, H115 1.01, H113 1.07", "H115": "O114 1.01"}, "bader_charges_e": {"Ti81": 2.39, "O85": -1.44, "F112": -0.74, "H113": 0.72, "O114": -1.33, "H115": 0.69}, "gap_eV": {"r²SCAN+rVV10": 4.59, "HSE06-D3(BJ)": 5.99}, "dipole_e_Å": -0.04}, {"state": "the path's end", "is": "a minimum", "energy_eV": -1.58, "lengths_Å": {"Ti81–F112": 1.82, "O114–H113": 0.96, "O85–H115": 1.05, "F112–H113": 2.22, "O114–H115": 1.47, "Ti81–O85": 2.07}, "stiff_vibrations_per_cm": [1459, 1597, 2375, 3516, 3787], "bonded_neighbours_Å": {"Ti81": "O78 1.79, O57 1.82, O85 2.07, F112 1.82, F111 1.85", "O85": "H115 1.05, Si61 1.65, Ti81 2.07", "F112": "Ti81 1.82", "H113": "O114 0.96", "O114": "H113 0.96, H116 0.98", "H115": "O85 1.05"}, "bader_charges_e": {"Ti81": 2.38, "O85": -1.47, "F112": -0.68, "H113": 0.68, "O114": -1.32, "H115": 0.69}, "gap_eV": {"r²SCAN+rVV10": 4.59, "HSE06-D3(BJ)": 6.0}, "dipole_e_Å": -0.11}, {"state": "the surface after the step", "is": "a minimum", "lengths_Å": {"Ti81–F112": 1.82, "O85–H115": 0.97, "Ti81–O85": 2.15}, "stiff_vibrations_per_cm": [3673], "bonded_neighbours_Å": {"Ti81": "O78 1.79, O57 1.80, O85 2.15, F112 1.82, F111 1.83", "O85": "H115 0.97, Si61 1.66, Ti81 2.15", "F112": "Ti81 1.82", "H115": "O85 0.97"}, "bader_charges_e": {"Ti81": 2.37, "O85": -1.49, "F112": -0.67, "H115": 0.73}, "gap_eV": {"r²SCAN+rVV10": 4.37, "HSE06-D3(BJ)": 5.82}, "band_edges_from_the_vacuum_eV": {"r²SCAN+rVV10": {"highest_filled": -8.34, "lowest_empty": -3.97}, "HSE06-D3(BJ)": {"highest_filled": -9.28, "lowest_empty": -3.46}}, "dipole_e_Å": -0.28}, {"state": "the leaving gas", "is": "a molecule of H₂O", "lengths_Å": {"O114–H113": 0.96}, "stiff_vibrations_per_cm": [1637, 3784, 3888], "bonded_neighbours_Å": {"H113": "O114 0.96", "O114": "H116 0.96, H113 0.96"}, "bader_charges_e": {"H113": 0.62, "O114": -1.24}, "homo_lumo_gap_eV": {"r²SCAN+rVV10": 7.19, "HSE06-D3(BJ)": 7.96}}]}, "structures": {"about": "Positions in Å of the reacting groups and the atoms that hold them, with the vacuum along +z. The minima and saddles are r²SCAN+rVV10's. The slab is periodic in its plane, so two bonded atoms may be printed a cell apart.", "the path's start": "O57 5.24 11.12 11.66; Si61 7.44 14.02 11.82; O78 3.54 13.15 12.46; Ti81 4.98 12.26 13.06; O85 6.50 13.27 12.89; F111 4.56 10.89 14.22; F112 4.84 13.38 14.85; H113 5.56 14.14 15.04; O114 6.51 14.98 15.35; H115 7.34 14.57 15.08; H116 6.49 15.86 14.91", "the saddle": "O57 5.32 11.22 11.69; Si61 7.45 14.03 11.80; O78 3.55 13.18 12.46; Ti81 4.95 12.30 13.13; O85 6.52 13.37 12.94; F111 4.43 10.83 14.12; F112 4.77 13.24 14.86; H113 5.59 14.27 15.14; O114 6.52 14.81 15.08; H115 6.83 14.31 14.26; H116 6.45 15.77 14.82", "the path's end": "O57 5.39 11.24 11.70; Si61 7.45 14.13 11.79; O78 3.50 13.15 12.52; Ti81 4.85 12.17 13.16; O85 6.40 13.52 12.91; F111 4.04 10.67 13.87; F112 5.14 12.69 14.89; H113 6.02 14.60 15.60; O114 6.73 14.87 15.01; H115 6.52 14.05 13.80; H116 6.66 15.83 14.85"}, "run_times": ["search for the lowest product with the learned potential PET-MAD and D3(BJ), 3 runs (113 to 116 atoms): 308 to 580 s each on 16 vCPUs (AMD EPYC).", "search for the step's paths with the learned potential PET-MAD and D3(BJ) (116 atoms): 6,454 s on 16 vCPUs (AMD EPYC).", "starts for a second search with the learned potential PET-MAD and D3(BJ) (116 atoms): 511 s on 8 vCPUs (AMD EPYC).", "searches for saddles and their ends with a learned potential, and not DFT (116 atoms): 130 s on one shared H100.", "single points on a second search's paths with the learned potential PET-MAD and D3(BJ) (116 atoms): 153 s on 4 vCPUs (AMD EPYC).", "first guesses at the step's saddles with the learned potential PET-MAD and D3(BJ) (113 atoms): 349 s on 16 vCPUs (AMD EPYC).", "relaxations with a learned potential, and not DFT (113 atoms): 65 s on one shared H100.", "checks of the proposed structures with the learned potential PET-MAD and D3(BJ) (113 atoms): 33 s on 8 vCPUs (AMD EPYC).", "search for adsorbed complexes with the learned potential PET-MAD and D3(BJ), 2 runs (116 atoms): 721 to 1,010 s each on 16 vCPUs (AMD EPYC, Intel Xeon).", "single points of a molecule or a capped cluster in HSE06-D3(BJ), ωB97M-V, r²SCAN+rVV10, in a triple-zeta basis, in PySCF, 8 runs (2 to 16 atoms): 10 to 199 s each on 8 vCPUs (AMD EPYC).", "CCSD(T) of a molecule or a capped cluster in a triple-zeta basis, with MP2 in a quadruple-zeta one, in PySCF, 5 runs (11 to 16 atoms): 255 to 1,200 s each on 16 vCPUs (AMD EPYC, Intel Xeon).", "CCSD(T) of a molecule or a capped cluster in a triple-zeta basis, with MP2 in a quadruple-zeta one, in PySCF, 3 runs (2 to 3 atoms): 6 to 10 s each on 8 vCPUs (AMD EPYC)."]}